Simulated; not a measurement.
{"material": "amorphous B₀.₆Al₀.₄O₀.₉₁N₀.₃₉ on 4H-SiC", "family": "amorphous insulators on GaN and silicon carbide", "design": {"channel": "4H-SiC", "host": "B", "guest": "Al", "share": 0.4, "nitrogen": 0.3}, "what": "one periodic stack of amorphous B₀.₆Al₀.₄O₀.₉₁N₀.₃₉ and 4H-SiC(0001), with two interfaces", "formula": "Al22B33C120H24N25O57Si120", "method": "Quenched from the melt with the learned potential PET-MAD, and partly relaxed in r²SCAN with the channel's inner planes held. The barriers use this stack's line-up, HSE06 edges for the channel, and dielectric-dependent PBE0 edges for the vibrating glass. The channel is two mirrored halves, whose backs are capped with hydrogen and face each other across a gap.", "check_against_measurements": {"summary": "Barriers for holes were compared with 18 photoemission values from three groups, mostly of simple oxides on GaN. A change of insulator within one group's values was 0.63 eV off, against 1.03 eV for predicting no change, but among the metal oxides alone it was hardly better than predicting no change. Barriers for electrons failed the same check (1.6 eV off, no better than no change), and oxynitrides, the interface's own dipole and the other properties are unchecked.", "properties": {"barrier for holes": {"bar": "missed, with an error in a change of 0.63 eV, where 0.5 was allowed and predicting no change gives 1.03", "least_change_taken_as_resolved": "0.65 eV"}}, "failed": {"barrier for electrons": "an error in a change of 1.63 eV, against a bar of 0.50 and 1.60 for predicting no change"}}, "known_limit": "Against 12 measured cases on GaN and SiC, ten of this method's conduction edges were within about 0.8 eV, as often high as low. MgO's was about 3 eV too low, and that of an oxide of Al and Ti 1.5 eV too high. So a change in the barrier for electrons between insulators was no better than predicting none.", "caveats": ["By our own rule, a cell is partly crystallised if its cations' strongest Bragg peak is over half a perfect crystal's. Glassy ones have 0.15 to 0.4 of it, and some lie between.", "The hybrid's gaps of these glasses can miss those of real films by about 2 eV either way. Silica's is 9.9 eV against a measured 8.9 (Afanas'ev and Stesmans, 2000), and MgO's barriers on GaN are 2.3 eV for holes and 0.1 for electrons, against a measured 1.2 and 2.8 (Supardan and colleagues, 2019)."], "quench_ps": 13.8, "partly_crystallised": false, "strongest_bragg_peak_of_the_cations": 0.206, "barriers_ev": {"electrons": 1.645, "holes": 1.768}, "r2scan_gap_at_one_k_point_ev": 2.58, "largest_force_left_ev_angstrom": 0.126, "structure_from_learned_potential": {"lattice_angstrom": [[9.228, 5.328, 0.0], [-9.228, 5.328, 0.0], [0.0, 0.0, 47.454]], "sites_fractional": [["Si", 0.9982, 0.4977, 0.5756], ["Si", 0.1661, 0.8343, 0.5783], ["Si", 0.9967, 0.9994, 0.5765], ["Si", 0.1632, 0.3291, 0.5755], ["Si", 0.3364, 0.6725, 0.5788], ["Si", 0.3282, 0.1638, 0.5766], ["Si", 0.4883, 0.4892, 0.5794], ["Si", 0.6606, 0.8332, 0.5783], ["Si", 0.5019, 0.9999, 0.5748], ["Si", 0.6618, 0.3265, 0.5773], ["Si", 0.8329, 0.6579, 0.578], ["Si", 0.83, 0.1647, 0.5783], ["C", 0.1668, 0.6677, 0.5651], ["C", 0.3323, 0.9993, 0.5645], ["C", 0.1634, 0.163, 0.5625], ["C", 0.3294, 0.5007, 0.5647], ["C", 0.4983, 0.832, 0.5628], ["C", 0.4963, 0.3295, 0.5643], ["C", 0.663, 0.6618, 0.5678], ["C", 0.8302, 0.9973, 0.5646], ["C", 0.6669, 0.1655, 0.5629], ["C", 0.8295, 0.4945, 0.5634], ["C", 0.9965, 0.8304, 0.5651], ["C", 0.998, 0.3307, 0.5641], ["Si", 0.1674, 0.6673, 0.5248], ["Si", 0.3331, 0.0001, 0.5244], ["Si", 0.1662, 0.166, 0.5236], ["Si", 0.3329, 0.5007, 0.5248], ["Si", 0.4997, 0.8328, 0.5239], ["Si", 0.4993, 0.3327, 0.5246], ["Si", 0.6658, 0.6655, 0.5256], ["Si", 0.8324, 0.9995, 0.5246], ["Si", 0.6671, 0.1667, 0.5239], ["Si", 0.8322, 0.499, 0.5241], ["Si", 0.9991, 0.8326, 0.5247], ["Si", 0.9995, 0.3327, 0.5242], ["C", 0.1667, 0.5, 0.5113], ["C", 0.3333, 0.8333, 0.5113], ["C", 0.1667, 1.0, 0.5113], ["C", 0.3333, 0.3333, 0.5113], ["C", 0.5, 0.6667, 0.5113], ["C", 0.5, 0.1667, 0.5113], ["C", 0.6667, 0.5, 0.5113], ["C", 0.8333, 0.8333, 0.5113], ["C", 0.6667, 1.0, 0.5113], ["C", 0.8333, 0.3333, 0.5113], ["C", 0.0, 0.6667, 0.5113], ["C", 0.0, 0.1667, 0.5113], ["Si", 0.1667, 0.5, 0.4714], ["Si", 0.3333, 0.8333, 0.4714], ["Si", 0.1667, 1.0, 0.4714], ["Si", 0.3333, 0.3333, 0.4714], ["Si", 0.5, 0.6667, 0.4714], ["Si", 0.5, 0.1667, 0.4714], ["Si", 0.6667, 0.5, 0.4714], ["Si", 0.8333, 0.8333, 0.4714], ["Si", 0.6667, 1.0, 0.4714], ["Si", 0.8333, 0.3333, 0.4714], ["Si", 0.0, 0.6667, 0.4714], ["Si", 0.0, 0.1667, 0.4714], ["C", 0.1667, 0.6667, 0.4581], ["C", 0.3333, 0.0, 0.4581], ["C", 0.1667, 0.1667, 0.4581], ["C", 0.3333, 0.5, 0.4581], ["C", 0.5, 0.8333, 0.4581], ["C", 0.5, 0.3333, 0.4581], ["C", 0.6667, 0.6667, 0.4581], ["C", 0.8333, 0.0, 0.4581], ["C", 0.6667, 0.1667, 0.4581], ["C", 0.8333, 0.5, 0.4581], ["C", 0.0, 0.8333, 0.4581], ["C", 0.0, 0.3333, 0.4581], ["Si", 0.1667, 0.6667, 0.4183], ["Si", 0.3333, 0.0, 0.4183], ["Si", 0.1667, 0.1667, 0.4183], ["Si", 0.3333, 0.5, 0.4183], ["Si", 0.5, 0.8333, 0.4183], ["Si", 0.5, 0.3333, 0.4183], ["Si", 0.6667, 0.6667, 0.4183], ["Si", 0.8333, 0.0, 0.4183], ["Si", 0.6667, 0.1667, 0.4183], ["Si", 0.8333, 0.5, 0.4183], ["Si", 0.0, 0.8333, 0.4183], ["Si", 0.0, 0.3333, 0.4183], ["C", 1.0, 0.5, 0.4052], ["C", 0.1667, 0.8333, 0.4052], ["C", 0.0, 0.0, 0.4052], ["C", 0.1667, 0.3333, 0.4052], ["C", 0.3333, 0.6667, 0.4052], ["C", 0.3333, 0.1667, 0.4052], ["C", 0.5, 0.5, 0.4052], ["C", 0.6667, 0.8333, 0.4052], ["C", 0.5, 1.0, 0.4052], ["C", 0.6667, 0.3333, 0.4052], ["C", 0.8333, 0.6667, 0.4052], ["C", 0.8333, 0.1667, 0.4052], ["Si", 1.0, 0.5, 0.3653], ["Si", 0.1667, 0.8333, 0.3653], ["Si", 0.0, 0.0, 0.3653], ["Si", 0.1667, 0.3333, 0.3653], ["Si", 0.3333, 0.6667, 0.3653], ["Si", 0.3333, 0.1667, 0.3653], ["Si", 0.5, 0.5, 0.3653], ["Si", 0.6667, 0.8333, 0.3653], ["Si", 0.5, 1.0, 0.3653], ["Si", 0.6667, 0.3333, 0.3653], ["Si", 0.8333, 0.6667, 0.3653], ["Si", 0.8333, 0.1667, 0.3653], ["C", 0.1667, 0.6667, 0.352], ["C", 0.3333, 0.0, 0.352], ["C", 0.1667, 0.1667, 0.352], ["C", 0.3333, 0.5, 0.352], ["C", 0.5, 0.8333, 0.352], ["C", 0.5, 0.3333, 0.352], ["C", 0.6667, 0.6667, 0.352], ["C", 0.8333, 0.0, 0.352], ["C", 0.6667, 0.1667, 0.352], ["C", 0.8333, 0.5, 0.352], ["C", 0.0, 0.8333, 0.352], ["C", 0.0, 0.3333, 0.352], ["H", 0.1667, 0.6667, 0.3294], ["H", 0.3333, 0.0, 0.3294], ["H", 0.1667, 0.1667, 0.3294], ["H", 0.3333, 0.5, 0.3294], ["H", 0.5, 0.8333, 0.3294], ["H", 0.5, 0.3333, 0.3294], ["H", 0.6667, 0.6667, 0.3294], ["H", 0.8333, 0.0, 0.3294], ["H", 0.6667, 0.1667, 0.3294], ["H", 0.8333, 0.5, 0.3294], ["H", 0.0, 0.8333, 0.3294], ["H", 0.0, 0.3333, 0.3294], ["Si", 0.0113, 0.507, 0.0007], ["Si", 0.1613, 0.8385, 0.0024], ["Si", 0.998, 0.9995, 0.0014], ["Si", 0.1651, 0.339, 0.996], ["Si", 0.3385, 0.6716, 0.0008], ["Si", 0.3424, 0.1702, 0.9999], ["Si", 0.4965, 0.4995, 0.9989], ["Si", 0.668, 0.8406, 0.9972], ["Si", 0.4963, 0.9985, 0.9993], ["Si", 0.6799, 0.3476, 0.9989], ["Si", 0.8329, 0.6669, 0.0025], ["Si", 0.8319, 0.1691, 0.9986], ["C", 0.1731, 0.676, 0.0138], ["C", 0.3332, 0.0021, 0.0137], ["C", 0.1704, 0.1713, 0.0102], ["C", 0.3305, 0.5006, 0.0128], ["C", 0.5039, 0.838, 0.0131], ["C", 0.5059, 0.3376, 0.013], ["C", 0.6647, 0.6702, 0.0117], ["C", 0.8332, 0.003, 0.0127], ["C", 0.6646, 0.1699, 0.0113], ["C", 0.8422, 0.5053, 0.0144], ["C", 0.9962, 0.8349, 0.0155], ["C", 0.0005, 0.3338, 0.0124], ["Si", 0.1679, 0.6681, 0.0534], ["Si", 0.3339, 0.0006, 0.0534], ["Si", 0.1677, 0.1688, 0.0521], ["Si", 0.3321, 0.4994, 0.0526], ["Si", 0.5011, 0.8342, 0.0529], ["Si", 0.5013, 0.3341, 0.0527], ["Si", 0.6657, 0.6677, 0.0524], ["Si", 0.8326, 0.0001, 0.0527], ["Si", 0.6661, 0.1674, 0.0521], ["Si", 0.8346, 0.5001, 0.0535], ["Si", 0.9991, 0.8333, 0.0543], ["Si", 0.0004, 0.3331, 0.0524], ["C", 0.1667, 0.5, 0.0662], ["C", 0.3333, 0.8333, 0.0662], ["C", 0.1667, 1.0, 0.0662], ["C", 0.3333, 0.3333, 0.0662], ["C", 0.5, 0.6667, 0.0662], ["C", 0.5, 0.1667, 0.0662], ["C", 0.6667, 0.5, 0.0662], ["C", 0.8333, 0.8333, 0.0662], ["C", 0.6667, 1.0, 0.0662], ["C", 0.8333, 0.3333, 0.0662], ["C", 0.0, 0.6667, 0.0662], ["C", 0.0, 0.1667, 0.0662], ["Si", 0.1667, 0.5, 0.1061], ["Si", 0.3333, 0.8333, 0.1061], ["Si", 0.1667, 1.0, 0.1061], ["Si", 0.3333, 0.3333, 0.1061], ["Si", 0.5, 0.6667, 0.1061], ["Si", 0.5, 0.1667, 0.1061], ["Si", 0.6667, 0.5, 0.1061], ["Si", 0.8333, 0.8333, 0.1061], ["Si", 0.6667, 1.0, 0.1061], ["Si", 0.8333, 0.3333, 0.1061], ["Si", 0.0, 0.6667, 0.1061], ["Si", 0.0, 0.1667, 0.1061], ["C", 0.1667, 0.6667, 0.1194], ["C", 0.3333, 0.0, 0.1194], ["C", 0.1667, 0.1667, 0.1194], ["C", 0.3333, 0.5, 0.1194], ["C", 0.5, 0.8333, 0.1194], ["C", 0.5, 0.3333, 0.1194], ["C", 0.6667, 0.6667, 0.1194], ["C", 0.8333, 0.0, 0.1194], ["C", 0.6667, 0.1667, 0.1194], ["C", 0.8333, 0.5, 0.1194], ["C", 0.0, 0.8333, 0.1194], ["C", 0.0, 0.3333, 0.1194], ["Si", 0.1667, 0.6667, 0.1592], ["Si", 0.3333, 0.0, 0.1592], ["Si", 0.1667, 0.1667, 0.1592], ["Si", 0.3333, 0.5, 0.1592], ["Si", 0.5, 0.8333, 0.1592], ["Si", 0.5, 0.3333, 0.1592], ["Si", 0.6667, 0.6667, 0.1592], ["Si", 0.8333, 0.0, 0.1592], ["Si", 0.6667, 0.1667, 0.1592], ["Si", 0.8333, 0.5, 0.1592], ["Si", 0.0, 0.8333, 0.1592], ["Si", 0.0, 0.3333, 0.1592], ["C", 1.0, 0.5, 0.1723], ["C", 0.1667, 0.8333, 0.1723], ["C", 0.0, 0.0, 0.1723], ["C", 0.1667, 0.3333, 0.1723], ["C", 0.3333, 0.6667, 0.1723], ["C", 0.3333, 0.1667, 0.1723], ["C", 0.5, 0.5, 0.1723], ["C", 0.6667, 0.8333, 0.1723], ["C", 0.5, 1.0, 0.1723], ["C", 0.6667, 0.3333, 0.1723], ["C", 0.8333, 0.6667, 0.1723], ["C", 0.8333, 0.1667, 0.1723], ["Si", 1.0, 0.5, 0.2122], ["Si", 0.1667, 0.8333, 0.2122], ["Si", 0.0, 0.0, 0.2122], ["Si", 0.1667, 0.3333, 0.2122], ["Si", 0.3333, 0.6667, 0.2122], ["Si", 0.3333, 0.1667, 0.2122], ["Si", 0.5, 0.5, 0.2122], ["Si", 0.6667, 0.8333, 0.2122], ["Si", 0.5, 1.0, 0.2122], ["Si", 0.6667, 0.3333, 0.2122], ["Si", 0.8333, 0.6667, 0.2122], ["Si", 0.8333, 0.1667, 0.2122], ["C", 0.1667, 0.6667, 0.2255], ["C", 0.3333, 0.0, 0.2255], ["C", 0.1667, 0.1667, 0.2255], ["C", 0.3333, 0.5, 0.2255], ["C", 0.5, 0.8333, 0.2255], ["C", 0.5, 0.3333, 0.2255], ["C", 0.6667, 0.6667, 0.2255], ["C", 0.8333, 0.0, 0.2255], ["C", 0.6667, 0.1667, 0.2255], ["C", 0.8333, 0.5, 0.2255], ["C", 0.0, 0.8333, 0.2255], ["C", 0.0, 0.3333, 0.2255], ["H", 0.1667, 0.6667, 0.2481], ["H", 0.3333, 0.0, 0.2481], ["H", 0.1667, 0.1667, 0.2481], ["H", 0.3333, 0.5, 0.2481], ["H", 0.5, 0.8333, 0.2481], ["H", 0.5, 0.3333, 0.2481], ["H", 0.6667, 0.6667, 0.2481], ["H", 0.8333, 0.0, 0.2481], ["H", 0.6667, 0.1667, 0.2481], ["H", 0.8333, 0.5, 0.2481], ["H", 0.0, 0.8333, 0.2481], ["H", 0.0, 0.3333, 0.2481], ["B", 0.5417, 0.1496, 0.8532], ["N", 0.6017, 0.9668, 0.915], ["O", 0.6396, 0.7048, 0.7334], ["B", 0.1144, 0.937, 0.9065], ["O", 0.9636, 0.8364, 0.6546], ["N", 0.2927, 0.5342, 0.6571], ["O", 0.5982, 0.4933, 0.8375], ["Al", 0.8591, 0.5288, 0.7754], ["N", 0.5768, 0.6828, 0.8679], ["B", 0.306, 0.1905, 0.6676], ["O", 0.465, 0.4478, 0.7952], ["B", 0.8123, 0.5339, 0.9534], ["Al", 0.5185, 0.3431, 0.9516], ["O", 0.0075, 0.8585, 0.9256], ["O", 0.3665, 0.4788, 0.7535], ["N", 0.8295, 0.1641, 0.6141], ["Al", 0.8305, 0.7068, 0.7275], ["N", 0.0305, 0.4013, 0.9187], ["O", 0.6466, 0.1901, 0.6653], ["B", 0.9316, 0.8377, 0.785], ["N", 0.289, 0.3063, 0.6541], ["Al", 0.4517, 0.5784, 0.7248], ["B", 0.1998, 0.3776, 0.6571], ["O", 0.8528, 0.6309, 0.6127], ["O", 0.6352, 0.8435, 0.612], ["O", 0.9854, 0.3742, 0.7398], ["B", 0.3047, 0.3011, 0.6205], ["N", 0.4366, 0.4404, 0.6133], ["Al", 0.0673, 0.3863, 0.8109], ["B", 0.0462, 0.5787, 0.851], ["O", 0.0214, 0.2053, 0.8191], ["O", 0.7683, 0.6273, 0.6925], ["B", 0.6874, 0.0233, 0.841], ["N", 0.7018, 0.3909, 0.9629], ["O", 0.3466, 0.6396, 0.708], ["O", 0.8999, 0.5719, 0.929], ["Al", 0.9013, 0.4463, 0.9041], ["B", 0.0457, 0.729, 0.8111], ["Al", 0.8328, 0.656, 0.6546], ["B", 0.9749, 0.2103, 0.6808], ["Al", 0.4519, 0.8112, 0.9375], ["O", 0.0945, 0.9136, 0.879], ["O", 0.4994, 0.517, 0.6929], ["N", 0.0449, 0.523, 0.9657], ["B", 0.5022, 0.1383, 0.6846], ["Al", 0.7084, 0.0417, 0.7776], ["N", 0.6194, 0.1493, 0.7662], ["Al", 0.3361, 0.2032, 0.8959], ["B", 0.7221, 0.2108, 0.6912], ["O", 0.6419, 0.6049, 0.6535], ["Al", 0.9752, 0.7525, 0.8629], ["N", 0.1379, 0.8511, 0.9659], ["N", 0.1589, 0.3617, 0.9581], ["O", 0.6854, 0.434, 0.7956], ["N", 0.6055, 0.1851, 0.7109], ["B", 0.6039, 0.0129, 0.8895], ["B", 0.9219, 0.3013, 0.7643], ["B", 0.9138, 0.5451, 0.6249], ["Al", 0.1133, 0.9538, 0.6323], ["O", 0.8445, 0.6607, 0.9678], ["N", 0.8001, 0.7337, 0.8551], ["O", 0.2234, 0.2709, 0.9002], ["O", 0.749, 0.9405, 0.8488], ["B", 0.3043, 0.6359, 0.6819], ["N", 0.3674, 0.7191, 0.6144], ["B", 0.3515, 0.4587, 0.7817], ["N", 0.431, 0.6443, 0.9159], ["Al", 0.3503, 0.5163, 0.9465], ["N", 0.6072, 0.0563, 0.8617], ["O", 0.5627, 0.2037, 0.8272], ["B", 0.7211, 0.8111, 0.859], ["B", 0.5818, 0.2836, 0.8947], ["O", 0.822, 0.7923, 0.7641], ["Al", 0.6885, 0.2602, 0.8001], ["O", 0.4631, 0.9675, 0.9645], ["O", 0.8242, 0.1611, 0.9647], ["B", 0.4151, 0.8869, 0.6663], ["B", 0.6529, 0.613, 0.8533], ["Al", 0.7697, 0.023, 0.9393], ["O", 0.9415, 0.0738, 0.6674], ["O", 0.6584, 0.3064, 0.6112], ["O", 0.5067, 0.322, 0.9151], ["O", 0.9941, 0.503, 0.6101], ["O", 0.9747, 0.5828, 0.8758], ["O", 0.522, 0.0002, 0.6097], ["B", 0.4991, 0.6587, 0.8922], ["B", 0.6069, 0.169, 0.7392], ["O", 0.6374, 0.8625, 0.7695], ["B", 0.5172, 0.8602, 0.6224], ["O", 0.7073, 0.078, 0.8142], ["O", 0.2998, 0.1655, 0.6117], ["O", 0.3591, 0.6715, 0.966], ["O", 0.4087, 0.9889, 0.6816], ["Al", 0.316, 0.9766, 0.947], ["N", 0.9858, 0.965, 0.7997], ["N", 0.9737, 0.7253, 0.7881], ["O", 0.7236, 0.3309, 0.895], ["O", 0.0735, 0.2608, 0.7051], ["O", 0.9857, 0.9706, 0.9669], ["O", 0.1868, 0.0515, 0.6659], ["O", 0.0054, 0.014, 0.6122], ["O", 0.8313, 0.559, 0.7417], ["O", 0.4366, 0.2235, 0.6776], ["O", 0.2375, 0.4505, 0.796], ["Al", 0.4517, 0.4992, 0.6494], ["O", 0.9562, 0.8778, 0.7145], ["O", 0.1656, 0.8538, 0.6123], ["O", 0.9183, 0.0825, 0.9176], ["N", 0.861, 0.2334, 0.6952], ["O", 0.8817, 0.1583, 0.7653], ["O", 0.3756, 0.163, 0.9648], ["O", 0.663, 0.8625, 0.9625], ["O", 0.0518, 0.3126, 0.6563], ["Al", 0.0028, 0.9596, 0.683], ["B", 0.9727, 0.2932, 0.7166], ["B", 0.0024, 0.0866, 0.8088], ["Al", 0.6711, 0.1656, 0.6282], ["Al", 0.9764, 0.1549, 0.6303], ["B", 0.2999, 0.6604, 0.6405], ["O", 0.0585, 0.4682, 0.8423], ["N", 0.475, 0.1891, 0.875], ["Al", 0.072, 0.2505, 0.9181], ["B", 0.6351, 0.5816, 0.6827], ["O", 0.16, 0.2973, 0.6103], ["B", 0.6947, 0.7921, 0.7569], ["B", 0.0656, 0.4236, 0.9481], ["O", 0.8914, 0.5306, 0.6525], ["O", 0.5358, 0.906, 0.6515], ["N", 0.4756, 0.4757, 0.9636], ["O", 0.2763, 0.8025, 0.9281], ["N", 0.9025, 0.3796, 0.7883], ["Al", 0.1004, 0.6838, 0.9438], ["N", 0.2923, 0.7403, 0.6645], ["B", 0.5784, 0.4566, 0.8089], ["O", 0.2516, 0.0389, 0.917], ["N", 0.0866, 0.7152, 0.8363], ["B", 0.032, 0.8879, 0.9542]]}, "structure_after_r2scan": {"lattice_angstrom": [[9.228, 5.328, 0.0], [-9.228, 5.328, 0.0], [0.0, 0.0, 47.454]], "sites_fractional": [["Si", 0.999, 0.4981, 0.5758], ["Si", 0.1665, 0.8339, 0.5783], ["Si", 0.9975, 0.9994, 0.5765], ["Si", 0.1642, 0.3291, 0.5757], ["Si", 0.3367, 0.6718, 0.5789], ["Si", 0.3289, 0.1636, 0.5766], ["Si", 0.489, 0.4889, 0.5794], ["Si", 0.6614, 0.8329, 0.5784], ["Si", 0.5022, 0.9996, 0.5753], ["Si", 0.6624, 0.3264, 0.5774], ["Si", 0.8335, 0.6583, 0.578], ["Si", 0.8311, 0.1648, 0.5784], ["C", 0.1672, 0.6675, 0.5651], ["C", 0.333, 0.9991, 0.5647], ["C", 0.1641, 0.1632, 0.5627], ["C", 0.3301, 0.5004, 0.5647], ["C", 0.4988, 0.8321, 0.5629], ["C", 0.4972, 0.3293, 0.5643], ["C", 0.6637, 0.6619, 0.5679], ["C", 0.8308, 0.9972, 0.5647], ["C", 0.6671, 0.1651, 0.5631], ["C", 0.8301, 0.4947, 0.5636], ["C", 0.997, 0.8305, 0.5651], ["C", 0.9989, 0.3311, 0.5642], ["Si", 0.1675, 0.6672, 0.5248], ["Si", 0.3334, 0.0001, 0.5244], ["Si", 0.1663, 0.166, 0.5237], ["Si", 0.3327, 0.5006, 0.5248], ["Si", 0.4997, 0.8328, 0.524], ["Si", 0.4995, 0.3325, 0.5246], ["Si", 0.6659, 0.6655, 0.5256], ["Si", 0.8325, 0.9994, 0.5247], ["Si", 0.6672, 0.1665, 0.5241], ["Si", 0.8322, 0.4988, 0.5242], ["Si", 0.9991, 0.8326, 0.5247], ["Si", 0.9997, 0.3327, 0.5243], ["C", 0.1667, 0.5, 0.5113], ["C", 0.3333, 0.8333, 0.5113], ["C", 0.1667, 1.0, 0.5113], ["C", 0.3333, 0.3333, 0.5113], ["C", 0.5, 0.6667, 0.5113], ["C", 0.5, 0.1667, 0.5113], ["C", 0.6667, 0.5, 0.5113], ["C", 0.8333, 0.8333, 0.5113], ["C", 0.6667, 1.0, 0.5113], ["C", 0.8333, 0.3333, 0.5113], ["C", 0.0, 0.6667, 0.5113], ["C", 0.0, 0.1667, 0.5113], ["Si", 0.1667, 0.5, 0.4714], ["Si", 0.3333, 0.8333, 0.4714], ["Si", 0.1667, 1.0, 0.4714], ["Si", 0.3333, 0.3333, 0.4714], ["Si", 0.5, 0.6667, 0.4714], ["Si", 0.5, 0.1667, 0.4714], ["Si", 0.6667, 0.5, 0.4714], ["Si", 0.8333, 0.8333, 0.4714], ["Si", 0.6667, 1.0, 0.4714], ["Si", 0.8333, 0.3333, 0.4714], ["Si", 0.0, 0.6667, 0.4714], ["Si", 0.0, 0.1667, 0.4714], ["C", 0.1667, 0.6667, 0.4581], ["C", 0.3333, 0.0, 0.4581], ["C", 0.1667, 0.1667, 0.4581], ["C", 0.3333, 0.5, 0.4581], ["C", 0.5, 0.8333, 0.4581], ["C", 0.5, 0.3333, 0.4581], ["C", 0.6667, 0.6667, 0.4581], ["C", 0.8333, 0.0, 0.4581], ["C", 0.6667, 0.1667, 0.4581], ["C", 0.8333, 0.5, 0.4581], ["C", 0.0, 0.8333, 0.4581], ["C", 0.0, 0.3333, 0.4581], ["Si", 0.1667, 0.6667, 0.4183], ["Si", 0.3333, 0.0, 0.4183], ["Si", 0.1667, 0.1667, 0.4183], ["Si", 0.3333, 0.5, 0.4183], ["Si", 0.5, 0.8333, 0.4183], ["Si", 0.5, 0.3333, 0.4183], ["Si", 0.6667, 0.6667, 0.4183], ["Si", 0.8333, 0.0, 0.4183], ["Si", 0.6667, 0.1667, 0.4183], ["Si", 0.8333, 0.5, 0.4183], ["Si", 0.0, 0.8333, 0.4183], ["Si", 0.0, 0.3333, 0.4183], ["C", 1.0, 0.5, 0.4052], ["C", 0.1667, 0.8333, 0.4052], ["C", 0.0, 0.0, 0.4052], ["C", 0.1667, 0.3333, 0.4052], ["C", 0.3333, 0.6667, 0.4052], ["C", 0.3333, 0.1667, 0.4052], ["C", 0.5, 0.5, 0.4052], ["C", 0.6667, 0.8333, 0.4052], ["C", 0.5, 1.0, 0.4052], ["C", 0.6667, 0.3333, 0.4052], ["C", 0.8333, 0.6667, 0.4052], ["C", 0.8333, 0.1667, 0.4052], ["Si", 1.0, 0.5, 0.3653], ["Si", 0.1667, 0.8333, 0.3653], ["Si", 0.0, 0.0, 0.3653], ["Si", 0.1667, 0.3333, 0.3653], ["Si", 0.3333, 0.6667, 0.3653], ["Si", 0.3333, 0.1667, 0.3653], ["Si", 0.5, 0.5, 0.3653], ["Si", 0.6667, 0.8333, 0.3653], ["Si", 0.5, 1.0, 0.3653], ["Si", 0.6667, 0.3333, 0.3653], ["Si", 0.8333, 0.6667, 0.3653], ["Si", 0.8333, 0.1667, 0.3653], ["C", 0.1667, 0.6667, 0.352], ["C", 0.3333, 0.0, 0.352], ["C", 0.1667, 0.1667, 0.352], ["C", 0.3333, 0.5, 0.352], ["C", 0.5, 0.8333, 0.352], ["C", 0.5, 0.3333, 0.352], ["C", 0.6667, 0.6667, 0.352], ["C", 0.8333, 0.0, 0.352], ["C", 0.6667, 0.1667, 0.352], ["C", 0.8333, 0.5, 0.352], ["C", 0.0, 0.8333, 0.352], ["C", 0.0, 0.3333, 0.352], ["H", 0.1667, 0.6667, 0.3294], ["H", 0.3333, 0.0, 0.3294], ["H", 0.1667, 0.1667, 0.3294], ["H", 0.3333, 0.5, 0.3294], ["H", 0.5, 0.8333, 0.3294], ["H", 0.5, 0.3333, 0.3294], ["H", 0.6667, 0.6667, 0.3294], ["H", 0.8333, 0.0, 0.3294], ["H", 0.6667, 0.1667, 0.3294], ["H", 0.8333, 0.5, 0.3294], ["H", 0.0, 0.8333, 0.3294], ["H", 0.0, 0.3333, 0.3294], ["Si", 0.0109, 0.505, 0.0008], ["Si", 0.1618, 0.8372, 0.0028], ["Si", 0.9983, 0.9982, 0.0015], ["Si", 0.1648, 0.3367, 0.9965], ["Si", 0.3388, 0.67, 0.0012], ["Si", 0.3426, 0.1689, 0.0001], ["Si", 0.4964, 0.4977, 0.9991], ["Si", 0.6682, 0.8389, 0.9978], ["Si", 0.4965, 0.9965, 0.9998], ["Si", 0.6792, 0.3456, 0.9992], ["Si", 0.8329, 0.6656, 0.0025], ["Si", 0.8318, 0.1673, 0.9989], ["C", 0.173, 0.6745, 0.0139], ["C", 0.3336, 0.001, 0.014], ["C", 0.1707, 0.1697, 0.0103], ["C", 0.3306, 0.4993, 0.0131], ["C", 0.5039, 0.8364, 0.0135], ["C", 0.5057, 0.3362, 0.0133], ["C", 0.665, 0.6686, 0.0118], ["C", 0.834, 0.0019, 0.0129], ["C", 0.6648, 0.1684, 0.0115], ["C", 0.8418, 0.5039, 0.0146], ["C", 0.9963, 0.8336, 0.0156], ["C", 0.0, 0.3322, 0.0127], ["Si", 0.1679, 0.6681, 0.0534], ["Si", 0.3338, 0.0003, 0.0535], ["Si", 0.1677, 0.1682, 0.0521], ["Si", 0.3322, 0.4991, 0.0527], ["Si", 0.5011, 0.834, 0.053], ["Si", 0.5012, 0.3337, 0.0528], ["Si", 0.6657, 0.6674, 0.0524], ["Si", 0.8328, 0.9998, 0.0527], ["Si", 0.666, 0.1671, 0.0522], ["Si", 0.8346, 0.4999, 0.0535], ["Si", 0.9989, 0.8329, 0.0543], ["Si", 0.0002, 0.3327, 0.0525], ["C", 0.1667, 0.5, 0.0662], ["C", 0.3333, 0.8333, 0.0662], ["C", 0.1667, 1.0, 0.0662], ["C", 0.3333, 0.3333, 0.0662], ["C", 0.5, 0.6667, 0.0662], ["C", 0.5, 0.1667, 0.0662], ["C", 0.6667, 0.5, 0.0662], ["C", 0.8333, 0.8333, 0.0662], ["C", 0.6667, 1.0, 0.0662], ["C", 0.8333, 0.3333, 0.0662], ["C", 0.0, 0.6667, 0.0662], ["C", 0.0, 0.1667, 0.0662], ["Si", 0.1667, 0.5, 0.1061], ["Si", 0.3333, 0.8333, 0.1061], ["Si", 0.1667, 1.0, 0.1061], ["Si", 0.3333, 0.3333, 0.1061], ["Si", 0.5, 0.6667, 0.1061], ["Si", 0.5, 0.1667, 0.1061], ["Si", 0.6667, 0.5, 0.1061], ["Si", 0.8333, 0.8333, 0.1061], ["Si", 0.6667, 1.0, 0.1061], ["Si", 0.8333, 0.3333, 0.1061], ["Si", 0.0, 0.6667, 0.1061], ["Si", 0.0, 0.1667, 0.1061], ["C", 0.1667, 0.6667, 0.1194], ["C", 0.3333, 0.0, 0.1194], ["C", 0.1667, 0.1667, 0.1194], ["C", 0.3333, 0.5, 0.1194], ["C", 0.5, 0.8333, 0.1194], ["C", 0.5, 0.3333, 0.1194], ["C", 0.6667, 0.6667, 0.1194], ["C", 0.8333, 0.0, 0.1194], ["C", 0.6667, 0.1667, 0.1194], ["C", 0.8333, 0.5, 0.1194], ["C", 0.0, 0.8333, 0.1194], ["C", 0.0, 0.3333, 0.1194], ["Si", 0.1667, 0.6667, 0.1592], ["Si", 0.3333, 0.0, 0.1592], ["Si", 0.1667, 0.1667, 0.1592], ["Si", 0.3333, 0.5, 0.1592], ["Si", 0.5, 0.8333, 0.1592], ["Si", 0.5, 0.3333, 0.1592], ["Si", 0.6667, 0.6667, 0.1592], ["Si", 0.8333, 0.0, 0.1592], ["Si", 0.6667, 0.1667, 0.1592], ["Si", 0.8333, 0.5, 0.1592], ["Si", 0.0, 0.8333, 0.1592], ["Si", 0.0, 0.3333, 0.1592], ["C", 1.0, 0.5, 0.1723], ["C", 0.1667, 0.8333, 0.1723], ["C", 0.0, 0.0, 0.1723], ["C", 0.1667, 0.3333, 0.1723], ["C", 0.3333, 0.6667, 0.1723], ["C", 0.3333, 0.1667, 0.1723], ["C", 0.5, 0.5, 0.1723], ["C", 0.6667, 0.8333, 0.1723], ["C", 0.5, 1.0, 0.1723], ["C", 0.6667, 0.3333, 0.1723], ["C", 0.8333, 0.6667, 0.1723], ["C", 0.8333, 0.1667, 0.1723], ["Si", 1.0, 0.5, 0.2122], ["Si", 0.1667, 0.8333, 0.2122], ["Si", 0.0, 0.0, 0.2122], ["Si", 0.1667, 0.3333, 0.2122], ["Si", 0.3333, 0.6667, 0.2122], ["Si", 0.3333, 0.1667, 0.2122], ["Si", 0.5, 0.5, 0.2122], ["Si", 0.6667, 0.8333, 0.2122], ["Si", 0.5, 1.0, 0.2122], ["Si", 0.6667, 0.3333, 0.2122], ["Si", 0.8333, 0.6667, 0.2122], ["Si", 0.8333, 0.1667, 0.2122], ["C", 0.1667, 0.6667, 0.2255], ["C", 0.3333, 0.0, 0.2255], ["C", 0.1667, 0.1667, 0.2255], ["C", 0.3333, 0.5, 0.2255], ["C", 0.5, 0.8333, 0.2255], ["C", 0.5, 0.3333, 0.2255], ["C", 0.6667, 0.6667, 0.2255], ["C", 0.8333, 0.0, 0.2255], ["C", 0.6667, 0.1667, 0.2255], ["C", 0.8333, 0.5, 0.2255], ["C", 0.0, 0.8333, 0.2255], ["C", 0.0, 0.3333, 0.2255], ["H", 0.1667, 0.6667, 0.2481], ["H", 0.3333, 0.0, 0.2481], ["H", 0.1667, 0.1667, 0.2481], ["H", 0.3333, 0.5, 0.2481], ["H", 0.5, 0.8333, 0.2481], ["H", 0.5, 0.3333, 0.2481], ["H", 0.6667, 0.6667, 0.2481], ["H", 0.8333, 0.0, 0.2481], ["H", 0.6667, 0.1667, 0.2481], ["H", 0.8333, 0.5, 0.2481], ["H", 0.0, 0.8333, 0.2481], ["H", 0.0, 0.3333, 0.2481], ["B", 0.549, 0.1473, 0.8534], ["N", 0.6003, 0.963, 0.9166], ["O", 0.6438, 0.709, 0.7309], ["B", 0.1227, 0.939, 0.9068], ["O", 0.9672, 0.8376, 0.6544], ["N", 0.2951, 0.5337, 0.6572], ["O", 0.6182, 0.4976, 0.8369], ["Al", 0.8525, 0.5357, 0.7752], ["N", 0.5717, 0.6684, 0.869], ["B", 0.3106, 0.1907, 0.6675], ["O", 0.4485, 0.4572, 0.8011], ["B", 0.8134, 0.5311, 0.9536], ["Al", 0.5191, 0.3409, 0.9514], ["O", 0.0141, 0.8603, 0.9255], ["O", 0.3842, 0.4889, 0.755], ["N", 0.8317, 0.1655, 0.6143], ["Al", 0.833, 0.714, 0.7268], ["N", 0.0303, 0.3956, 0.9191], ["O", 0.6495, 0.187, 0.6656], ["B", 0.9142, 0.8392, 0.7865], ["N", 0.2926, 0.3064, 0.6545], ["Al", 0.4548, 0.5793, 0.7245], ["B", 0.2026, 0.3772, 0.6575], ["O", 0.8529, 0.6309, 0.6129], ["O", 0.636, 0.8423, 0.6122], ["O", 0.9806, 0.3649, 0.7409], ["B", 0.3067, 0.3007, 0.6205], ["N", 0.4374, 0.4393, 0.6133], ["Al", 0.0574, 0.3853, 0.8108], ["B", 0.0481, 0.5812, 0.8513], ["O", 0.0069, 0.2066, 0.821], ["O", 0.7717, 0.6307, 0.6921], ["B", 0.6767, 0.998, 0.8436], ["N", 0.7016, 0.3894, 0.9632], ["O", 0.3471, 0.6379, 0.708], ["O", 0.9014, 0.5697, 0.9292], ["Al", 0.9033, 0.4431, 0.9045], ["B", 0.0294, 0.7304, 0.813], ["Al", 0.8345, 0.6581, 0.6542], ["B", 0.9776, 0.2092, 0.6814], ["Al", 0.4506, 0.8066, 0.9382], ["O", 0.1039, 0.9171, 0.8792], ["O", 0.5017, 0.5142, 0.693], ["N", 0.0454, 0.5209, 0.9658], ["B", 0.505, 0.1361, 0.6848], ["Al", 0.6895, 0.0288, 0.7796], ["N", 0.6053, 0.142, 0.767], ["Al", 0.3403, 0.2017, 0.8957], ["B", 0.7237, 0.2075, 0.6915], ["O", 0.6433, 0.6058, 0.6533], ["Al", 0.9797, 0.7511, 0.8656], ["N", 0.1394, 0.8504, 0.9663], ["N", 0.1583, 0.3582, 0.9586], ["O", 0.6652, 0.4361, 0.7919], ["N", 0.6069, 0.1821, 0.7113], ["B", 0.5999, 0.0074, 0.8909], ["B", 0.9082, 0.2965, 0.765], ["B", 0.9137, 0.5446, 0.6251], ["Al", 0.1169, 0.9558, 0.6319], ["O", 0.8463, 0.6583, 0.9679], ["N", 0.8016, 0.7264, 0.8602], ["O", 0.2231, 0.264, 0.9005], ["O", 0.7489, 0.9331, 0.8561], ["B", 0.3045, 0.6354, 0.6819], ["N", 0.3679, 0.7179, 0.6147], ["B", 0.3461, 0.463, 0.7824], ["N", 0.4238, 0.6362, 0.9164], ["Al", 0.3482, 0.5122, 0.9472], ["N", 0.6016, 0.0463, 0.8629], ["O", 0.5814, 0.2031, 0.8273], ["B", 0.7207, 0.8012, 0.8638], ["B", 0.5852, 0.2846, 0.8941], ["O", 0.8172, 0.8023, 0.7635], ["Al", 0.678, 0.2734, 0.7973], ["O", 0.4619, 0.9631, 0.9652], ["O", 0.8241, 0.1588, 0.9651], ["B", 0.4148, 0.884, 0.6666], ["B", 0.657, 0.6075, 0.8552], ["Al", 0.7701, 0.0197, 0.9401], ["O", 0.946, 0.0742, 0.6673], ["O", 0.6592, 0.3066, 0.6114], ["O", 0.5099, 0.3214, 0.9147], ["O", 0.9946, 0.5029, 0.6104], ["O", 0.983, 0.5843, 0.8771], ["O", 0.5238, 0.0006, 0.6103], ["B", 0.4902, 0.6452, 0.8927], ["B", 0.6001, 0.1616, 0.7396], ["O", 0.6208, 0.8592, 0.7653], ["B", 0.5182, 0.8584, 0.6228], ["O", 0.6814, 0.018, 0.8159], ["O", 0.3001, 0.1639, 0.6119], ["O", 0.3603, 0.6686, 0.9666], ["O", 0.4107, 0.9867, 0.6822], ["Al", 0.3185, 0.9745, 0.9475], ["N", 0.9635, 0.9608, 0.8028], ["N", 0.9518, 0.7247, 0.7908], ["O", 0.7267, 0.3297, 0.8947], ["O", 0.0747, 0.2575, 0.7061], ["O", 0.9866, 0.9688, 0.967], ["O", 0.1916, 0.0514, 0.6657], ["O", 0.0063, 0.0143, 0.6123], ["O", 0.8369, 0.5691, 0.7413], ["O", 0.4409, 0.2224, 0.6776], ["O", 0.2203, 0.4452, 0.7931], ["Al", 0.4537, 0.4988, 0.6492], ["O", 0.9627, 0.8834, 0.7145], ["O", 0.1662, 0.8529, 0.6123], ["O", 0.9183, 0.0777, 0.9185], ["N", 0.8617, 0.2282, 0.6959], ["O", 0.8635, 0.1536, 0.7679], ["O", 0.3781, 0.1614, 0.9652], ["O", 0.6634, 0.86, 0.9631], ["O", 0.0548, 0.3133, 0.6572], ["Al", 0.0084, 0.9607, 0.6827], ["B", 0.9715, 0.2864, 0.7176], ["B", 0.9825, 0.0849, 0.8111], ["Al", 0.6733, 0.1668, 0.6282], ["Al", 0.9789, 0.1567, 0.6305], ["B", 0.3001, 0.6595, 0.6408], ["O", 0.0606, 0.4722, 0.842], ["N", 0.4801, 0.192, 0.874], ["Al", 0.0722, 0.2452, 0.9185], ["B", 0.6372, 0.5822, 0.6826], ["O", 0.1612, 0.2975, 0.6107], ["B", 0.6895, 0.7965, 0.7546], ["B", 0.065, 0.4202, 0.9484], ["O", 0.8917, 0.5312, 0.6527], ["O", 0.5352, 0.9011, 0.652], ["N", 0.4737, 0.4708, 0.9639], ["O", 0.276, 0.7988, 0.9287], ["N", 0.8885, 0.3813, 0.7881], ["Al", 0.0999, 0.6822, 0.9441], ["N", 0.2905, 0.7387, 0.6647], ["B", 0.5716, 0.4637, 0.8093], ["O", 0.2602, 0.0386, 0.9172], ["N", 0.0839, 0.7164, 0.8367], ["B", 0.0356, 0.8883, 0.9543]]}, "definitions": "The barrier for holes is the channel's valence edge less the insulator's, and that for electrons is the insulator's conduction edge less the channel's. By our own rule, the glass's valence edge passes over one filled level for every 20 anions, which in oxides usually puts it 0.2 to 0.7 eV under the highest, and with nitrogen can put it further. Its conduction edge passes over up to as many empty levels that are spread over fewer than ten atoms.", "run_times": ["r²SCAN and HSE06 on the channel's crystal (8 atoms): 8 s on 16 vCPUs (Intel Xeon).", "melt, quench and vibrations of the glass with PET-MAD, 6 runs (138 atoms): 3,059 to 3,346 s each on 4 vCPUs (AMD EPYC).", "r²SCAN relaxation of the glass in the DFT code, 6 runs (138 atoms): 122 to 780 s each on 16 vCPUs (AMD EPYC, Intel Xeon).", "levels of the glass in the DFT code, once with HSE06 and twice with dielectric-dependent PBE0, 6 runs (138 atoms): 186 to 564 s each on 16 vCPUs (AMD EPYC, Intel Xeon).", "melt and quench of the insulator on the channel with PET-MAD, 10 runs (305 atoms): 953 to 2,760 s each on 16 vCPUs (AMD EPYC, Intel Xeon).", "r²SCAN relaxation of the stack in the DFT code, 10 runs (401 atoms): 177 to 413 s each on 16 vCPUs (AMD EPYC, Intel Xeon)."]}